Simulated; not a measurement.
{"formula": "Cu2CdSiS4", "space_group": "I-42m", "property": "dielectric response", "method": {"name": "r²SCAN perturbation theory, at 0 K", "program": "dft"}, "notes": ["In our tests on crystals that have gaps under 1.5 eV and no Pb or Bi, the electronic permittivity was up to 40% off.", "Our six compounds of Cu had electronic permittivities 15 to 38% too high.", "The indices and the reflectance, at normal incidence, hold well below the gap and above the vibrations, and the polarisability is by Clausius and Mossotti's relation. A single permittivity is a mean over directions, and the single index and the reflectance follow from the mean electronic permittivity. The principal indices are listed lowest first, and the birefringence is their spread.", "Tensors have x along a and y in the plane of a and b, and a Born tensor is that of the atom at its site's listed position, with a row for each direction of the field.", "The listed frequencies are harmonic, at Γ and transverse, with each degenerate set given once. Stability away from Γ wasn't calculated.", "The static permittivity is for a cell that keeps its shape, so it leaves out any part from a piezoelectric strain.", "The remaining notes are on the crystal's structure and ground state.", "r²SCAN puts Cu's and Ag's filled d levels too high, so such a compound's gap is typically 0.6 to 1.1 eV too narrow, and can close."], "caution": "Some of these results are doubtful; see the notes after them.", "structure": {"cell": {"a": 5.457, "c": 10.252}, "sites": [["Cu", "4d", 0, 0.5, 0.25], ["Cd", "2a", 0, 0, 0], ["Si", "2b", 0, 0, 0.5], ["S", "8i", 0.2186, 0.2186, 0.3705]], "relaxed_in": "r²SCAN", "starting_structure": "a calculated one from the Alexandria database"}, "values": {"static_permittivity": 9.51, "electronic_permittivity": 6.81, "ionic_permittivity": 2.7, "refractive_index": 2.61, "principal_refractive_indices": [2.607, 2.61, 2.61], "birefringence": 0.003, "reflectance_below_the_gap": 0.199, "electronic_polarisability_Å3_per_formula_unit": 24.0, "static_permittivity_tensor": [[9.88, 0, 0], [0, 9.88, 0], [0, 0, 8.78]], "electronic_permittivity_tensor": [[6.81, 0, 0], [0, 6.81, 0], [0, 0, 6.8]], "born_charges_e": [{"site": "Cu", "mean": 0.71, "tensor": [[0.72, -0.13, 0], [0.13, 0.72, 0], [0, 0, 0.68]]}, {"site": "Cd", "mean": 2.34, "tensor": [[2.58, 0, 0], [0, 2.58, 0], [0, 0, 1.87]]}, {"site": "Si", "mean": 2.98, "tensor": [[2.89, 0, 0], [0, 2.89, 0], [0, 0, 3.17]]}, {"site": "S", "mean": -1.69, "tensor": [[-1.73, -0.71, 0.27], [-0.71, -1.73, 0.27], [0.26, 0.26, -1.6]]}], "infrared_active_frequencies_cm-1": [61, 86, 114, 163, 184, 269, 281, 312, 478, 505], "permittivity_that_each_adds": [0.46, 0.07, 0.01, 0.23, 0.67, 0.12, 0.24, 0.12, 0.54, 0.24], "other_optical_frequencies_cm-1": [81, 276, 296, 301, 384], "highest_polar_longitudinal_frequency_cm-1": 532}, "ground_state": {"method": "r²SCAN", "program": "dft", "energy_above_hull_meV_per_atom": 0, "magnetic_order": "none"}, "notes_on_the_results": {"notes": ["The k-mesh may be coarse for the vibrations. It wasn't refined further, since a small error in their forces would change the static permittivity by under 4%.", "The least direct gap is only 1.40 eV in r²SCAN, whose gaps are usually too narrow, so the electronic permittivity and the figures that follow from it may be too large. In our tests r²SCAN's ε∞ was 7% above measurement in GaAs, but 29% in Cu₂O, whose band edge has d states.", "Of the 2.70 that the ions add to the mean permittivity, 0.67 comes from the vibration at 184 cm⁻¹ (kinetic energy 41% S, 26% Cu, 17% Si and 16% Cd), 0.54 from that at 478 cm⁻¹ (60% Si and 40% S) and 0.46 from that at 61 cm⁻¹ (45% Cd, 38% Cu and 16% S). The polar vibrations' mean frequency, weighted by what each adds and taken over inverse squares, is 125 cm⁻¹.", "The lowest optical vibration's kinetic energy is 45% Cd, 38% Cu and 16% S, and the highest one's 64% Si and 36% S."], "on_the_method": {"known_error": "In our tests against measurements, in r²SCAN, electronic permittivities over 5, in transition metals' compounds, were typically 16% too high (12 crystals), and static ones under 20 in those compounds were 13% off (10, mostly measured at room temperature)."}}, "run_times": {"this_property": ["r²SCAN DFPT Γ-point phonons, permittivity and Born charges with their ground state (8 atoms, 147 k-points, further k-points of its own for the field's response): 37 s on 16 vCPUs (AMD EPYC)."]}}